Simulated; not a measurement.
{"material": "CoAl(110) on N-ended Ta₂N(0001) (ε-Fe₂N structure)", "family": "metal films on conducting carbides and nitrides", "design": {"metal": "CoAl(110)", "substrate": "Ta2N(0001):N"}, "interface": "CoAl(110) on N-ended Ta₂N(0001) (ε-Fe₂N structure)", "metal_structure": "caesium chloride", "model": "A clean film on a clean face, at 0 K. It is strained to a common cell with at least six of its atoms to a layer, and never to a smaller one or a multiple of that, even where the two lattices match, so it usually meets the face at many different sites. The work of adhesion is the work to part them, or twice the metal's surface energy if that is less. The contact angle follows from it by the Young–Dupré equation.", "method": "r²SCAN+rVV10 with PAW at 450 eV, in the DFT code. The learned potential PET-MAD searched for the face's reconstruction and the film's placing, and DFT relaxed the lowest that it found, with the ceramic's lower half held and the film's outer layers rigid. There is no dipole correction. Each material's crystal and surface energy, and an insulator's band edges, were calculated once beforehand, and aren't among this design's timed runs.", "check_against_measurements": {"summary": "The work of adhesion was compared with published wetting, mostly read at second hand (Samsonov 1980, Xiao 1996, Nicholas 1998, Frage 2002, and others). Nearly all is of liquid drops, whose works were divided by 0.78, the median ratio of the liquids' measured tensions to the calculated surface energies. Only six pairs on these crystals were scored, too few for a verdict. Changes between Ag, Cu, Co and Ni on TiN were 0.89 J/m² off, against 1.68 for predicting none. The one change of substrate was 2.7 J/m² off, against a single doubtful angle for Co on ZrN, so the least change is supported only for a change of metal. On TiN and TiC, Ag, Cu, Co and Sn came out 0.5 to 1.2 J/m² too high. Pairs that reacted in the laboratory or were disputed were left out, though some are allowed here, such as Co on TiC. The angle was not scored, and the height is unchecked. Those six are all on the rock salt structure. Two that were found later, Cu on Mo₂C and Ag on Ti₂SnC, were missed by 0.1 and 0.2 J/m². The second was calculated to wet fully, so its value is just twice silver's surface energy. The other structures are unchecked, as are films of Sb, Bi and compounds.", "properties": {"work of adhesion": {"bar": "missed, with an error in a change of 1.30 J/m² where at most 0.45 was allowed, on 4 independent changes where 8 were needed", "least_change_taken_as_resolved": "1.5 J/m²"}}}, "known_limit": "The work to part is the strained film's, while the metal's surface energy is the unstrained one. The contact angle, the cap on the work of adhesion and any interface energy therefore mix the two, and may be biased where the strain changes the film's area by over 5%, as it does in this cell. The size of that bias wasn't calculated.", "warnings": ["This face's ending names its highest atoms, or an ionic crystal's highest cation, which needn't make up its whole outer plane.", "The film is perfectly ordered, and none of its elements is let gather at a face. Its contact angle is only formal."], "work_of_adhesion_J_per_m2": 2.39, "work_to_part_J_per_m2": 2.39, "work_to_part_before_sides_relax_J_per_m2": 3.34, "work_to_part_by_PET_MAD_J_per_m2": 2.26, "given_back_as_sides_relax_J_per_m2": {"film": 0.22, "ceramic": 0.73}, "contact_angle_degrees": 96, "metal_surface_energy_J_per_m2": 2.67, "ceramic_surface_energy_mean_of_both_faces_J_per_m2": 3.24, "first_layer_above_highest_ceramic_atom_angstrom": 1.45, "first_layer_to_nearest_ceramic_atom": {"Al–Ta": {"least_angstrom": 2.82, "mean_angstrom": 2.86, "film_atoms": 12, "film_atoms_near_the_least": 12, "near_means_within_angstrom": 0.35}, "Al–N": {"least_angstrom": 1.98, "mean_angstrom": 2.13, "film_atoms": 12, "film_atoms_near_the_least": 10, "near_means_within_angstrom": 0.35}, "Co–Ta": {"least_angstrom": 2.73, "mean_angstrom": 2.9, "film_atoms": 12, "film_atoms_near_the_least": 9, "near_means_within_angstrom": 0.35}, "Co–N": {"least_angstrom": 1.83, "mean_angstrom": 2.18, "film_atoms": 12, "film_atoms_near_the_least": 9, "near_means_within_angstrom": 0.35}}, "in_the_top_angstrom_of_a_cell_of_the_bare_face": "2 N and 3 Ta", "area_angstrom2": 120.7, "film_principal_strains": [-0.044, -0.0633], "angle_as_laid_between_film_shortest_in_plane_bond_and_face_shortest_repeat_degrees": 4.7, "k_mesh": [5, 1, 1], "crystals": ["Ta₂N is indexed in P-31m, with a = 5.279 Å, c = 4.921 Å, as DFT relaxed it. It started from the Materials Project's entry mp-1079438, which PET-MAD relaxed first.", "CoAl is indexed in Pm-3m, with a = 2.818 Å, as DFT relaxed it. It started from the Materials Project's entry mp-284, which PET-MAD relaxed first."], "structure_relaxed_by_PET_MAD": {"cell_angstrom": [[5.279, 0.0, 0.0], [2.639, 22.858, 0.0], [0.0, 0.0, 27.067]], "elements": ["Ta", "Ta", "Ta", "Ta", "Ta", "Ta", "Ta", "Ta", "Ta", "Ta", "Ta", "Ta", "Ta", "Ta", "Ta", "N", "N", "N", "N", "N", "Ta", "Ta", "Ta", "Ta", "Ta", "Ta", "Ta", "Ta", "Ta", "Ta", "Ta", "Ta", "Ta", "Ta", "Ta", "N", "N", "N", "N", "N", "N", "N", "N", "N", "N", "Ta", "Ta", "Ta", "Ta", "Ta", "Ta", "Ta", "Ta", "Ta", "Ta", "Ta", "Ta", "Ta", "Ta", "Ta", "N", "N", "N", "N", "N", "Ta", "Ta", "Ta", "Ta", "Ta", "Ta", "Ta", "Ta", "Ta", "Ta", "Ta", "Ta", "Ta", "Ta", "Ta", "N", "N", "N", "N", "N", "N", "N", "N", "N", "N", "Al", "Al", "Al", "Al", "Al", "Al", "Al", "Al", "Al", "Al", "Al", "Al", "Co", "Co", "Co", "Co", "Co", "Co", "Co", "Co", "Co", "Co", "Co", "Co", "Al", "Al", "Al", "Al", "Al", "Al", "Al", "Al", "Al", "Al", "Al", "Al", "Co", "Co", "Co", "Co", "Co", "Co", "Co", "Co", "Co", "Co", "Co", "Co", "Al", "Al", "Al", "Al", "Al", "Al", "Al", "Al", "Al", "Al", "Al", "Al", "Co", "Co", "Co", "Co", "Co", "Co", "Co", "Co", "Co", "Co", "Co", "Co", "Al", "Al", "Al", "Al", "Al", "Al", "Al", "Al", "Al", "Al", "Al", "Al", "Co", "Co", "Co", "Co", "Co", "Co", "Co", "Co", "Co", "Co", "Co", "Co"], "positions_angstrom": [[1.722, 2.978, 5.5], [4.362, 7.549, 5.5], [1.722, 12.121, 5.5], [4.362, 16.693, 5.5], [7.001, 21.264, 5.5], [4.36, 1.595, 5.501], [1.721, 6.167, 5.501], [4.36, 10.738, 5.501], [7.0, 15.31, 5.501], [4.36, 19.882, 5.501], [4.482, 22.858, 5.504], [4.483, 4.571, 5.504], [1.843, 9.143, 5.504], [4.482, 13.714, 5.504], [7.122, 18.286, 5.504], [0.001, 0.0, 6.625], [2.64, 4.572, 6.625], [5.28, 9.144, 6.625], [2.64, 13.715, 6.625], [5.28, 18.287, 6.625], [0.874, 1.514, 7.87], [3.513, 6.085, 7.87], [6.152, 10.657, 7.87], [3.513, 15.229, 7.87], [6.152, 19.8, 7.87], [3.513, 3.058, 7.87], [6.152, 7.63, 7.87], [3.513, 12.202, 7.87], [6.152, 16.774, 7.87], [3.513, 21.345, 7.87], [3.531, 0.0, 7.868], [0.892, 4.572, 7.868], [3.531, 9.143, 7.868], [6.171, 13.715, 7.868], [3.531, 18.287, 7.868], [2.639, 1.524, 9.115], [5.279, 6.096, 9.115], [2.639, 10.667, 9.115], [5.279, 15.239, 9.115], [2.639, 19.811, 9.115], [5.279, 3.048, 9.115], [2.64, 7.62, 9.115], [5.279, 12.191, 9.115], [2.639, 16.763, 9.115], [5.279, 21.335, 9.115], [1.759, 3.027, 10.375], [4.4, 7.626, 10.4], [1.76, 12.166, 10.352], [4.391, 16.749, 10.353], [7.037, 21.341, 10.408], [4.4, 1.514, 10.398], [1.76, 6.112, 10.373], [4.399, 10.657, 10.406], [1.752, 15.25, 10.356], [4.398, 19.834, 10.351], [1.767, -0.002, 10.403], [4.418, 4.571, 10.352], [1.767, 9.143, 10.4], [4.401, 13.713, 10.362], [7.038, 18.286, 10.36], [-0.012, 0.006, 11.641], [2.654, 4.572, 11.532], [5.268, 9.136, 11.638], [2.638, 13.739, 11.545], [5.276, 18.262, 11.543], [0.89, 1.522, 12.856], [3.544, 6.038, 12.804], [6.142, 10.65, 12.862], [3.442, 15.266, 12.851], [6.123, 19.786, 12.775], [3.542, 3.107, 12.803], [0.892, 7.623, 12.857], [3.491, 12.213, 12.773], [6.08, 16.728, 12.844], [3.492, 21.347, 12.875], [3.534, 0.037, 12.97], [0.945, 4.572, 12.814], [3.538, 9.105, 12.972], [6.112, 13.716, 12.687], [3.468, 18.281, 12.677], [2.675, 1.646, 13.972], [5.311, 6.021, 13.986], [2.66, 10.856, 14.025], [5.269, 15.132, 13.921], [2.612, 19.739, 13.75], [5.309, 3.124, 13.985], [2.678, 7.497, 13.977], [5.258, 12.246, 13.749], [2.625, 16.868, 13.912], [5.299, 21.151, 14.024], [9.441, 2.618, 15.49], [6.812, 2.666, 15.359], [6.812, 6.491, 15.364], [6.834, 10.3, 15.573], [6.847, 14.125, 15.469], [6.824, 17.922, 15.341], [6.795, 21.69, 15.44], [9.439, 6.542, 15.485], [9.433, 10.331, 15.435], [9.462, 14.101, 15.358], [9.49, 17.9, 15.472], [9.474, 21.72, 15.572], [5.482, 0.647, 15.487], [8.126, 0.765, 15.626], [8.12, 4.578, 15.431], [8.126, 8.396, 15.626], [8.12, 12.217, 15.558], [8.132, 15.999, 15.591], [8.128, 19.815, 15.582], [5.458, 4.579, 15.445], [5.481, 8.516, 15.477], [5.489, 12.209, 15.585], [10.772, 16.025, 15.59], [10.76, 19.807, 15.561], [4.184, 0.768, 17.55], [6.792, 0.769, 17.55], [6.817, 4.58, 17.485], [6.792, 8.392, 17.548], [6.82, 12.208, 17.575], [6.814, 16.008, 17.563], [6.805, 19.815, 17.553], [9.429, 4.58, 17.505], [9.463, 8.393, 17.547], [9.444, 12.206, 17.552], [9.454, 16.014, 17.564], [9.459, 19.812, 17.576], [5.494, 2.689, 17.493], [8.119, 2.674, 17.536], [8.12, 6.488, 17.535], [8.139, 10.29, 17.56], [8.144, 14.109, 17.522], [8.128, 17.922, 17.529], [8.126, 21.704, 17.576], [5.494, 6.473, 17.49], [5.486, 10.317, 17.576], [10.769, 14.1, 17.531], [10.785, 17.914, 17.52], [10.779, 21.732, 17.562], [9.451, 2.676, 19.574], [6.812, 2.676, 19.574], [6.812, 6.486, 19.574], [6.812, 10.296, 19.574], [6.812, 14.105, 19.574], [6.812, 17.915, 19.574], [6.812, 21.725, 19.574], [9.451, 6.486, 19.574], [9.451, 10.296, 19.574], [9.451, 14.105, 19.574], [9.451, 17.915, 19.574], [9.451, 21.725, 19.574], [5.492, 0.771, 19.574], [8.131, 0.771, 19.574], [8.131, 4.581, 19.574], [8.131, 8.391, 19.574], [8.131, 12.2, 19.574], [8.131, 16.01, 19.574], [8.131, 19.82, 19.574], [5.492, 4.581, 19.574], [5.492, 8.391, 19.574], [5.492, 12.2, 19.574], [10.771, 16.01, 19.574], [10.771, 19.82, 19.574], [4.172, 0.771, 21.567], [6.812, 0.771, 21.567], [6.812, 4.581, 21.567], [6.812, 8.391, 21.567], [6.812, 12.2, 21.567], [6.812, 16.01, 21.567], [6.812, 19.82, 21.567], [9.451, 4.581, 21.567], [9.451, 8.391, 21.567], [9.451, 12.2, 21.567], [9.451, 16.01, 21.567], [9.451, 19.82, 21.567], [5.492, 2.676, 21.567], [8.131, 2.676, 21.567], [8.131, 6.486, 21.567], [8.131, 10.296, 21.567], [8.131, 14.105, 21.567], [8.131, 17.915, 21.567], [8.131, 21.725, 21.567], [5.492, 6.486, 21.567], [5.492, 10.296, 21.567], [10.771, 14.105, 21.567], [10.771, 17.915, 21.567], [10.771, 21.725, 21.567]]}, "structure_relaxed_by_DFT": {"cell_angstrom": [[5.279, 0.0, 0.0], [2.639, 22.858, 0.0], [0.0, 0.0, 27.067]], "elements": ["Ta", "Ta", "Ta", "Ta", "Ta", "Ta", "Ta", "Ta", "Ta", "Ta", "Ta", "Ta", "Ta", "Ta", "Ta", "N", "N", "N", "N", "N", "Ta", "Ta", "Ta", "Ta", "Ta", "Ta", "Ta", "Ta", "Ta", "Ta", "Ta", "Ta", "Ta", "Ta", "Ta", "N", "N", "N", "N", "N", "N", "N", "N", "N", "N", "Ta", "Ta", "Ta", "Ta", "Ta", "Ta", "Ta", "Ta", "Ta", "Ta", "Ta", "Ta", "Ta", "Ta", "Ta", "N", "N", "N", "N", "N", "Ta", "Ta", "Ta", "Ta", "Ta", "Ta", "Ta", "Ta", "Ta", "Ta", "Ta", "Ta", "Ta", "Ta", "Ta", "N", "N", "N", "N", "N", "N", "N", "N", "N", "N", "Al", "Al", "Al", "Al", "Al", "Al", "Al", "Al", "Al", "Al", "Al", "Al", "Co", "Co", "Co", "Co", "Co", "Co", "Co", "Co", "Co", "Co", "Co", "Co", "Al", "Al", "Al", "Al", "Al", "Al", "Al", "Al", "Al", "Al", "Al", "Al", "Co", "Co", "Co", "Co", "Co", "Co", "Co", "Co", "Co", "Co", "Co", "Co", "Al", "Al", "Al", "Al", "Al", "Al", "Al", "Al", "Al", "Al", "Al", "Al", "Co", "Co", "Co", "Co", "Co", "Co", "Co", "Co", "Co", "Co", "Co", "Co", "Al", "Al", "Al", "Al", "Al", "Al", "Al", "Al", "Al", "Al", "Al", "Al", "Co", "Co", "Co", "Co", "Co", "Co", "Co", "Co", "Co", "Co", "Co", "Co"], "positions_angstrom": [[1.722, 2.978, 5.5], [4.362, 7.549, 5.5], [1.722, 12.121, 5.5], [4.362, 16.693, 5.5], [7.001, 21.264, 5.5], [4.36, 1.595, 5.501], [1.721, 6.167, 5.501], [4.36, 10.738, 5.501], [7.0, 15.31, 5.501], [4.36, 19.882, 5.501], [4.482, 22.858, 5.504], [4.483, 4.571, 5.504], [1.843, 9.143, 5.504], [4.482, 13.714, 5.504], [7.122, 18.286, 5.504], [0.001, 0.0, 6.625], [2.64, 4.572, 6.625], [5.28, 9.144, 6.625], [2.64, 13.715, 6.625], [5.28, 18.287, 6.625], [0.874, 1.514, 7.87], [3.513, 6.085, 7.87], [6.152, 10.657, 7.87], [3.513, 15.229, 7.87], [6.152, 19.8, 7.87], [3.513, 3.058, 7.87], [6.152, 7.63, 7.87], [3.513, 12.202, 7.87], [6.152, 16.774, 7.87], [3.513, 21.345, 7.87], [3.531, 0.0, 7.868], [0.892, 4.572, 7.868], [3.531, 9.143, 7.868], [6.171, 13.715, 7.868], [3.531, 18.287, 7.868], [2.639, 1.524, 9.115], [5.279, 6.096, 9.115], [2.639, 10.667, 9.115], [5.279, 15.239, 9.115], [2.639, 19.811, 9.115], [5.279, 3.048, 9.115], [2.64, 7.62, 9.115], [5.279, 12.191, 9.115], [2.639, 16.763, 9.115], [5.279, 21.335, 9.115], [1.753, 3.031, 10.376], [4.398, 7.636, 10.396], [1.75, 12.194, 10.332], [4.394, 16.749, 10.348], [7.045, 21.336, 10.402], [4.398, 1.509, 10.395], [1.752, 6.113, 10.375], [4.405, 10.668, 10.401], [1.754, 15.256, 10.35], [4.389, 19.81, 10.33], [1.777, -0.008, 10.399], [4.413, 4.572, 10.344], [1.777, 9.152, 10.398], [4.384, 13.729, 10.345], [7.022, 18.275, 10.344], [0.002, -0.009, 11.618], [2.662, 4.573, 11.517], [5.282, 9.154, 11.617], [2.624, 13.749, 11.524], [5.263, 18.256, 11.523], [0.92, 1.528, 12.825], [3.584, 6.058, 12.762], [6.164, 10.687, 12.858], [3.429, 15.279, 12.838], [6.116, 19.815, 12.702], [3.584, 3.089, 12.763], [0.922, 7.622, 12.828], [3.48, 12.19, 12.701], [6.068, 16.722, 12.835], [3.521, 21.316, 12.863], [3.54, 0.033, 12.934], [0.958, 4.575, 12.8], [3.542, 9.115, 12.935], [6.085, 13.719, 12.673], [3.443, 18.284, 12.666], [2.701, 1.646, 13.917], [5.314, 6.018, 13.954], [2.698, 10.868, 14.016], [5.246, 15.142, 13.914], [2.569, 19.75, 13.709], [5.313, 3.131, 13.955], [2.705, 7.502, 13.919], [5.21, 12.247, 13.707], [2.607, 16.868, 13.91], [5.338, 21.142, 14.016], [9.453, 2.632, 15.491], [6.83, 2.666, 15.356], [6.83, 6.489, 15.359], [6.844, 10.284, 15.566], [6.867, 14.127, 15.452], [6.822, 17.909, 15.374], [6.817, 21.698, 15.444], [9.453, 6.525, 15.488], [9.457, 10.318, 15.443], [9.463, 14.11, 15.381], [9.507, 17.892, 15.452], [9.483, 21.731, 15.566], [5.493, 0.66, 15.397], [8.152, 0.76, 15.56], [8.134, 4.577, 15.378], [8.151, 8.396, 15.56], [8.14, 12.21, 15.509], [8.135, 15.999, 15.579], [8.156, 19.811, 15.512], [5.476, 4.578, 15.42], [5.492, 8.497, 15.394], [5.518, 12.207, 15.509], [10.775, 16.019, 15.58], [10.778, 19.807, 15.512], [4.199, 0.769, 17.517], [6.808, 0.771, 17.51], [6.832, 4.579, 17.46], [6.808, 8.387, 17.51], [6.835, 12.204, 17.545], [6.826, 16.006, 17.551], [6.824, 19.815, 17.52], [9.443, 4.579, 17.487], [9.477, 8.389, 17.517], [9.464, 12.202, 17.519], [9.465, 16.011, 17.551], [9.475, 19.813, 17.545], [5.509, 2.687, 17.477], [8.132, 2.674, 17.515], [8.132, 6.483, 17.514], [8.153, 10.288, 17.539], [8.155, 14.104, 17.513], [8.142, 17.921, 17.504], [8.14, 21.706, 17.555], [5.508, 6.471, 17.476], [5.501, 10.31, 17.554], [10.782, 14.096, 17.505], [10.794, 17.913, 17.513], [10.793, 21.729, 17.54], [9.464, 2.674, 19.567], [6.824, 2.674, 19.567], [6.824, 6.484, 19.567], [6.824, 10.294, 19.567], [6.824, 14.104, 19.567], [6.824, 17.913, 19.567], [6.824, 21.723, 19.567], [9.464, 6.484, 19.567], [9.464, 10.294, 19.567], [9.464, 14.104, 19.567], [9.464, 17.913, 19.567], [9.464, 21.723, 19.567], [5.505, 0.77, 19.567], [8.144, 0.77, 19.567], [8.144, 4.579, 19.567], [8.144, 8.389, 19.567], [8.144, 12.199, 19.567], [8.144, 16.009, 19.567], [8.144, 19.818, 19.567], [5.505, 4.579, 19.567], [5.505, 8.389, 19.567], [5.505, 12.199, 19.567], [10.784, 16.009, 19.567], [10.784, 19.818, 19.567], [4.185, 0.77, 21.559], [6.824, 0.77, 21.559], [6.824, 4.579, 21.559], [6.824, 8.389, 21.559], [6.824, 12.199, 21.559], [6.824, 16.009, 21.559], [6.824, 19.818, 21.559], [9.464, 4.579, 21.559], [9.464, 8.389, 21.559], [9.464, 12.199, 21.559], [9.464, 16.009, 21.559], [9.464, 19.818, 21.559], [5.505, 2.674, 21.559], [8.144, 2.674, 21.559], [8.144, 6.484, 21.559], [8.144, 10.294, 21.559], [8.144, 14.104, 21.559], [8.144, 17.913, 21.559], [8.144, 21.723, 21.559], [5.505, 6.484, 21.559], [5.505, 10.294, 21.559], [10.784, 14.104, 21.559], [10.784, 17.913, 21.559], [10.784, 21.723, 21.559]]}, "notes_on_the_results": {"warnings": ["The ceramic's top, from which the height is taken, is at its highest N, and 0.29 Å above the bare face's. Of the atoms in its outer 1 Å, 8 of 10 N have risen by 0.18 to 0.29 Å, 2 of 15 Ta have risen by 0.13 Å and 4 of 15 Ta have sunk by 0.10 to 0.14 Å. The rest have kept their heights within 0.1 Å."]}, "run_times": ["search of a film's placings with PET-MAD (186 atoms): 173 s on 16 vCPUs (AMD EPYC).", "r²SCAN+rVV10 relaxation of a slab, 5 runs (90 to 186 atoms): 87 to 569 s each on 16 vCPUs (AMD EPYC, Intel Xeon)."]}